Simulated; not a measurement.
{"formula": "Ca2Au4ZnGa3", "space_group": "P-4m2", "property": "electric field gradients and quadrupole couplings", "method": {"name": "r²SCAN", "program": "dft", "known_error": "These runs use's own PAW data, which differ from the ground state's."}, "notes": ["The gradients are for atoms at rest. Vzz is the tensor's principal value of largest size. A coupling is the size of eQVzz/h, for the isotope's tabulated quadrupole moment Q (Stone, IAEA, INDC(NDS)-0833, 2021). A site's number counts its element's sites in the structure's order.", "Spin–orbit coupling is left out, which can move the gradients at and beside Au. In our tests it moved some heavy elements' by next to nothing, and Bi's in Bi₂Se₃ by over half."], "caution": "Some of these results are doubtful; see the notes after them.", "structure": {"cell": {"a": 4.333, "c": 10.761}, "sites": [["Ca", "2g", 0, 0.5, 0.2494], ["Au", "1a", 0, 0, 0], ["Au", "1b", 0.5, 0.5, 0], ["Au", "2g", 0, 0.5, 0.6354], ["Zn", "1c", 0.5, 0.5, 0.5], ["Ga", "1d", 0, 0, 0.5], ["Ga", "2g", 0, 0.5, 0.868]], "relaxed_in": "r²SCAN", "starting_structure": "a calculated one from the Alexandria database"}, "values": {"sites": {"Ca": {"Vzz_1e21_V_per_m2": 0.87, "asymmetry": 0.04, "isotope": "43Ca", "quadrupole_coupling_size_MHz": 0.859, "highest_NQR_line_MHz": 0.184}, "Au1": {"Vzz_1e21_V_per_m2": 2.17, "asymmetry": 0.0, "Vzz_axis": "along c", "isotope": "197Au", "quadrupole_coupling_size_MHz": 28.7, "highest_NQR_line_MHz": 14.3}, "Au2": {"Vzz_1e21_V_per_m2": 2.67, "asymmetry": 0.0, "Vzz_axis": "along c", "isotope": "197Au", "quadrupole_coupling_size_MHz": 35.3, "highest_NQR_line_MHz": 17.6}, "Au3": {"Vzz_1e21_V_per_m2": 8.36, "asymmetry": 0.31, "Vzz_axis": "at right angles to c", "isotope": "197Au", "quadrupole_coupling_size_MHz": 111, "highest_NQR_line_MHz": 56.1}, "Zn": {"Vzz_1e21_V_per_m2": -0.17, "asymmetry": 0.0, "isotope": "67Zn", "quadrupole_coupling_size_MHz": 0.492, "highest_NQR_line_MHz": 0.148}, "Ga1": {"Vzz_1e21_V_per_m2": -2.2, "asymmetry": 0.0, "isotope": "69Ga", "quadrupole_coupling_size_MHz": 9.09, "highest_NQR_line_MHz": 4.55}, "Ga2": {"Vzz_1e21_V_per_m2": -1.68, "asymmetry": 0.15, "isotope": "69Ga", "quadrupole_coupling_size_MHz": 6.93, "highest_NQR_line_MHz": 3.48}}}, "ground_state": {"method": "r²SCAN", "program": "dft", "energy_above_hull_meV_per_atom": 2, "magnetic_order": "none"}, "notes_on_the_results": {"notes": ["At Au1, a coarser mesh of k-points changes the gradient by 23%.", "At Au2, a coarser mesh of k-points changes the gradient by 10%.", "By Löwdin's projections in the DFT code, Au1's d orbitals hold 9.61 electrons, and dxy + dx²−y² − (dxz + dyz)/2 − dz² is +0.01, with z along the axis of Vzz; Au2's d orbitals hold 9.61 electrons, and dxy + dx²−y² − (dxz + dyz)/2 − dz² is +0.01, with z along the axis of Vzz; Au3's d orbitals hold 9.63 electrons, and dxy + dx²−y² − (dxz + dyz)/2 − dz² is −0.04, with z along the axis of Vzz. These counts move charge from anions to cations, so they compare only between sites with like neighbours, and to about 0.03 electron. A positive imbalance makes Vzz more positive, but uneven p orbitals, which aren't counted, often outweigh it.", "The gradient at Au1, Au2 and Au3 is less sure than the known error says. Those of linear gold(I) were 11 to 38% too small, and those of square-planar gold(III) up to 1.9 mm/s off, most of all where the measured one is near zero.", "At Ca, Zn, Ga1 and Ga2, a coarser mesh of k-points may change the gradient by up to a quarter, or by 0.04 × 10²¹ V/m² where it is small."]}, "run_times": {"this_property": ["r²SCAN single point with electric field gradients (10 atoms, 1,960 k-points): 94 s on 4 vCPUs (Intel Xeon).", "r²SCAN single point with electric field gradients on a coarser k-mesh as a check (10 atoms, 968 k-points): 86 s on 4 vCPUs (Intel Xeon).", "r²SCAN single point (10 atoms, 432 k-points): 42 s on 4 vCPUs (AMD EPYC).", "Together these used 15 vCPU-minutes."]}}